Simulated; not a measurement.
{"formula": "C6H12N2O4Pd", "space_group": "P-1", "property": "refractive index and optical absorption", "method": {"name": "r²SCAN+rVV10 by independent particles, moved to HSE06's gap, without excitons, local fields, phonons or spin–orbit coupling", "program": "dft", "known_error": "In our tests on three crystals of molecules or rare-gas atoms the refractive index was 6 to 9% too high, partly because their relaxed cells are denser than the measured ones."}, "notes": ["If this gap lies between the filled and the empty d levels of Pd, excitations within that shell can absorb light far below it.", "The onsets rest on HSE06's gap, which is too narrow in such crystals, and leave out excitons, which lower a real edge and so take back much of that error, or reverse it. In our two tests, that gap lay 0.3 and 0.4 eV above the measured edge of absorption.", "Coordinates of k are in the reciprocal axes of the conventional cell.", "The remaining notes are on the crystal's structure and ground state.", "In a crystal of molecules, the gap in r²SCAN+rVV10 was typically 35 to 45% narrower than by G₀W₀ in our tests."], "caution": "Some of these results are doubtful; see the notes after them.", "structure": {"cell": {"a": 4.354, "b": 8.854, "c": 11.336, "alpha": 107.71, "beta": 90.71, "gamma": 95.78}, "sites": [["N", "2i", 0.0521, 0.3498, 0.3468], ["N", "2i", 0.0589, 0.3588, 0.0851], ["H", "2i", 0.0827, 0.6365, 0.9865], ["H", "2i", 0.0916, 0.6481, 0.5816], ["H", "2i", 0.1322, 0.876, 0.9527], ["H", "2i", 0.1364, 0.886, 0.7365], ["H", "2i", 0.11, 0.1794, 0.6682], ["H", "2i", 0.2133, 0.1361, 0.3501], ["H", "2i", 0.2205, 0.1486, 0.9766], ["H", "2i", 0.2599, 0.4122, 0.3844], ["H", "2i", 0.2669, 0.4224, 0.0813], ["H", "2i", 0.3308, 0.0358, 0.1385], ["H", "2i", 0.4485, 0.077, 0.6432], ["H", "2i", 0.4906, 0.2377, 0.1899], ["Pd", "2i", 0.1416, 0.529, 0.7558], ["C", "2i", 0.0929, 0.181, 0.2847], ["C", "2i", 0.0985, 0.1892, 0.0625], ["C", "2i", 0.2722, 0.1585, 0.1681], ["C", "2i", 0.3633, 0.1934, 0.6731], ["C", "2i", 0.4714, 0.283, 0.8063], ["C", "2i", 0.4711, 0.2877, 0.5864], ["O", "2i", 0.3512, 0.7665, 0.4961], ["O", "2i", 0.3453, 0.7716, 0.1376], ["O", "2i", 0.3649, 0.4177, 0.8578], ["O", "2i", 0.3693, 0.4246, 0.6027]], "relaxed_in": "r²SCAN+rVV10", "starting_structure": "a measured one from the Crystallography Open Database"}, "values": {"refractive_index_at_long_wavelengths": 1.72, "electronic_permittivity": 2.96, "refractive_index_at_589_nm": 1.75, "refractive_index_at_589_nm_by_polarisation": {"at 41° from a": 1.63, "along c": 1.75, "at 39° from b": 1.86}, "birefringence_at_long_wavelengths": 0.203, "birefringence_at_589_nm": 0.224, "abbe_number": 39, "onset_of_direct_absorption_at_1_per_μm_eV": 5.18, "onset_above_band_gap_eV": 0.32, "onset_of_direct_absorption_at_10_per_μm_eV": 5.53, "direct_absorption_at_589_nm_per_μm": 0, "efficiency_of_an_ideal_solar_cell_0.5_μm_thick_by_direct_absorption_percent": 0.0}, "ground_state": {"method": "r²SCAN+rVV10", "program": "dft", "energy_above_hull_meV_per_atom": 128, "magnetic_order": "none"}, "notes_on_the_results": {"notes": ["Every transition is moved up by 1.57 eV, which makes the least direct gap 4.87 eV, as in HSE06. That is also its band gap, to within 0.02 eV.", "The transition across r²SCAN+rVV10's least direct gap, at a point near k = (−0.48, 0.08, 0.04), is forbidden or nearly so: its Kane energy 2|p|²/m is under 0.01 eV. The first transition at that point whose mean Kane energy is 1 eV or more lies 1.48 eV higher.", "Direct absorption that is under 1 per μm, but can still matter in a thick piece, begins at the least direct gap of 4.87 eV.", "Some polarisation reaches 1 per μm at 5.02 eV, and at 6.02 eV all of them do, a spread of 1.00 eV. The first polarisation lies at 29° from b and the last at 42° from a, 79° apart. In between, the strongest absorption falls back to 0.30 per μm, at 5.13 eV.", "Up to 12 eV, the mean ε₂, smoothed by 0.1 eV, has peaks of 1.7 at 5.9 eV, 4.0 at 6.4 eV, 3.0 at 8.3 eV and 2.3 at 9.3 eV.", "Spin–orbit coupling, which is left out, narrows the band gap by 0.05 eV, and may move the onsets by as much."]}, "run_times": {"this_property": ["HSE06 single point with band energies (50 atoms, 20 k-points, bands at 7 k-points): 1.9 min on 16 vCPUs (Intel Xeon).", "r²SCAN+rVV10 single point with independent-particle optics (50 atoms, 48 k-points, 24-point k-mesh for the optics, 207 bands, k·p interpolation between the k-points): 23 s on 16 vCPUs (AMD EPYC).", "r²SCAN+rVV10 single point with independent-particle optics (50 atoms, 48 k-points, 1 k-point for the optics, 77 empty bands): 26 s on 16 vCPUs (AMD EPYC).", "Together these used 44 vCPU-minutes."]}}